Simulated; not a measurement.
{"formula": "SrZn2Sb2", "space_group": "P-3m1", "property": "quasiparticle band gap", "method": {"name": "G₀W₀ from HSE06, without phonons or spin–orbit coupling", "program": "dft", "known_error": "In our tests on six crystals whose gaps in r²SCAN are too narrow to start from, G₀W₀ from HSE06 without spin–orbit coupling was 0.1 to 0.5 eV wider than the measured gap."}, "notes": ["Spin–orbit coupling on Sb can narrow the gap by tenths of an eV or more where its p or d states form a band edge, above all a degenerate one.", "The DFT code gives the quasiparticle levels, and our own scripts extrapolate them in plane waves and k-points and interpolate them onto a denser mesh of k-points.", "Coordinates of k are in the reciprocal axes of the conventional cell."], "caution": "Some of these results are doubtful; see the notes after them.", "values": {"band_gap_eV": 0.54, "gap_type": "direct, or nearly so", "valence_top_at": "Γ", "conduction_bottom_at": "Γ", "least_direct_gap_eV": 0.54, "numerical_error_eV": 0.05, "quasiparticle_weight_at_valence_top": 0.78, "quasiparticle_weight_at_conduction_bottom": 0.79, "gap_between_the_same_states_in_HSE06_eV": 0.39, "gap_between_the_same_states_with_bare_exchange_eV": 4.7, "band_gap_with_spin_orbit_eV": null}, "measured": ["Measured: band gap 0.27 eV (polycrystal, thermal gap from the Seebeck maximum)."], "structure": {"cell": {"a": 4.486, "c": 7.684}, "sites": [["Sr", "1a", 0, 0, 0], ["Zn", "2d", "1/3", "2/3", 0.3669], ["Sb", "2d", "1/3", "2/3", 0.729]], "relaxed_in": "r²SCAN+rVV10", "starting_structure": "a measured one from the Crystallography Open Database"}, "ground_state": {"method": "r²SCAN+rVV10", "program": "dft", "energy_above_hull_meV_per_atom": 0, "band_gap_eV": 0.0, "band_gap_with_spin_orbit_eV": 0.0, "magnetic_order": "none"}, "notes_on_the_results": {"notes": ["Other k-points, in another valley or along a flat band, lie so near an edge in energy that whether the gap is direct is too close to tell. Taken at face value, the conduction band is 0.03 eV higher at a point near k = (0, 0, 0.33) than at Γ.", "On 81 k-points, with the screening and the empty bands cut off at 100 eV, G₀W₀'s gap is an unconverged 0.61 eV. Extrapolating the mesh, from 48 and 81 points, changes that by −0.01 eV. Extrapolating the basis, by runs with harder PAW files and cutoffs of up to 260 eV on a coarser mesh, and by a remainder that is fitted to higher cutoffs in small cells, changes it by −0.06 eV. The numerical error is about ±0.05 eV, mostly from the basis.", "The gap with spin–orbit coupling isn't given. The coupling's effect is taken from r²SCAN's band edges, and without a hybrid the crystal has hardly any gap.", "The remaining notes are on the crystal's structure and ground state.", "Learned potentials relaxed some other structures of this formula and put them higher, and DFT didn't calculate them, so one may still be lower.", "The ground state's bands, in r²SCAN+rVV10, touch or overlap only slightly, and that functional can close a real gap."]}, "run_times": {"this_property": ["G₀W₀@HSE06 quasiparticle energies with their ground state, 2 runs (5 atoms, 336 bands, 100 eV screening cutoff): 15 s (4 k-points) and 56 s (48 k-points) on 4 vCPUs (Intel Xeon).", "G₀W₀@HSE06 quasiparticle energies with their ground state, 4 runs (5 atoms): from 8 s (4 k-points, 373 bands, 105 eV screening cutoff) to 21 s (81 k-points, 336 bands, 100 eV screening cutoff) on 16 vCPUs (Intel Xeon), summing to 64 s.", "r²SCAN+rVV10 single point with band energies (5 atoms, 375 k-points, bands at 18 k-points): 8 s on 4 vCPUs (Intel Xeon).", "r²SCAN single point, 2 runs (5 atoms): 6 s (75 k-points) and 9 s (847 k-points) on 4 vCPUs (AMD EPYC).", "r²SCAN single point with band energies, 2 runs (5 atoms, 375 k-points): 7 s (bands at 9 k-points) and 15 s (bands at 203 k-points) on 4 vCPUs (AMD EPYC).", "r²SCAN single point with band energies (5 atoms, 375 k-points, bands at 679 k-points): 8 s on 16 vCPUs (AMD EPYC).", "Together these used 27 vCPU-minutes."]}}